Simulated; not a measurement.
{"formula": "NaTiSe4", "space_group": "P2_1/c", "property": "relaxed structure and formation energy", "method": {"name": "r²SCAN", "program": "dft", "known_error": "On compounds other than oxides and halides in our tests, it missed measured formation enthalpies by 0.06 eV per atom and volumes by 1.6% on average. Its competing phases and elements may have used any of our builds. Put on one zero, their energies agreed within 0.13 meV per atom in nine of ten, but about one magnetic run in fifty ended in another state."}, "notes": ["A learned potential took the relaxation's first steps, and DFT finished it. No distortion of lower symmetry was looked for, except any that an order of spins or orbitals brings, so the crystal may be unstable against one.", "The hull is built from a list of measured and predicted phases of these elements, in the same method. Most of those were relaxed by a learned potential and then loosely by DFT, which in a few left the potential's cell as it was.", "In our tests the cohesive energies of 22 transition metals missed by 0.4 eV per atom on average, and a compound carries its elements' errors in proportion.", "A label such as Na1 counts that element's sites, in the structure's order.", "The formation energy is relative to bcc Na, ω-Ti (lower in r²SCAN than its usual form) and trigonal Se.", "Our list of phases has no other structure of this formula, so none was compared.", "The gap in r²SCAN is typically 20 to 30% too narrow, by our tests."], "values": {"formation_energy_eV_per_atom": -1.006, "energy_above_hull_meV_per_atom": 1, "cohesive_energy_eV_per_atom": 3.65, "band_gap_eV": 1.12, "gap_is_direct": true, "least_direct_gap_eV": 1.12, "density_g_per_cm3": 4.31, "volume_Å3_per_atom": 24.86, "magnetic_order": "none", "dimensions_of_bonding": 3, "is_polar": false, "nearest_neighbours_Å": {"Se–Se": 2.35, "Ti–Se": 2.39, "Na–Se": 2.99}, "neighbours": {"Na1": "7 Se at 2.99 to 3.39 Å", "Na2": "8 Se at 2.99 to 3.50 Å [2 more Se at 3.96 to 4.08 Å]", "Ti1 and Ti2": "7 Se at 2.39 to 2.85 Å and 1 Ti at 3.29 Å [distorted TiSe₇ pentagonal bipyramid]", "Se1 and Se8": "1 Se at 2.37 Å, 1 Ti at 2.55 to 2.56 Å (Se–Se–Ti 62 to 68°) and 2 Na at 3.07 to 3.35 Å", "Se2 and Se5": "1 Se at 2.37 Å, 2 Ti at 2.56 to 2.85 Å and 2 Na at 3.06 to 3.39 Å", "Se3": "2 Ti at 2.39 and 2.76 Å and 3 Na (1 at 2.99, 1 at 3.00 and 1 at 3.29 Å)", "Se4 and Se7": "1 Se at 2.35 Å, 2 Ti at 2.60 to 2.67 Å and 1 Na at 3.49 to 3.50 Å", "Se6": "2 Ti at 2.44 and 2.58 Å (82° apart) and 2 Na at 2.99 and 3.11 Å"}, "shortest_distances_of_other_pairs_Å": {"Na–Na": 3.83, "Na–Ti": 3.98}, "lowest_mixture_of_other_formulas": [{"formula": "Na2Ti2Se9", "space_group": "P2_1", "share_of_atoms": 0.812, "formation_energy_eV_per_atom": -0.932, "structure_is_from": "the Materials Project"}, {"formula": "Na2TiSe3", "space_group": "C2/m", "share_of_atoms": 0.125, "formation_energy_eV_per_atom": -1.349, "structure_is_by_analogy": true}, {"formula": "TiSe2", "space_group": "P-3m1", "share_of_atoms": 0.062, "formation_energy_eV_per_atom": -1.297, "structure_is_from": "the Materials Project"}], "energy_above_that_mixture_meV_per_atom": 1}, "measured": ["Measured at an unlisted temperature: a = 12.841 Å, b = 7.146 Å, c = 12.994 Å and β = 106.18° (Kang and Ibers, Inorganic Chemistry 27, 549, 1988; COD 4344383). The relaxed volume is 4.2% larger. In the measured cell, the relaxed fractional coordinates put every atom within 0.08 Å of its measured place.", "Measured: volume 23.86 Å³/atom (diffraction)."], "structure": {"cell": {"a": 13.004, "b": 7.276, "c": 13.14, "beta": 106.33}, "sites": [["Na", "4e", 0.0378, 0.1661, 0.1177], ["Na", "4e", 0.403, 0.1817, 0.1299], ["Ti", "4e", 0.2317, 0.7244, 0.1155], ["Ti", "4e", 0.2809, 0.7, 0.3745], ["Se", "4e", 0.0484, 0.5864, 0.1046], ["Se", "4e", 0.1005, 0.6923, 0.7421], ["Se", "4e", 0.1765, 0.5173, 0.5004], ["Se", "4e", 0.2316, 0.0044, 0.4639], ["Se", "4e", 0.2527, 0.0838, 0.7542], ["Se", "4e", 0.377, 0.629, 0.7698], ["Se", "4e", 0.395, 0.6407, 0.0474], ["Se", "4e", 0.4082, 0.0761, 0.9014]], "relaxed_in": "r²SCAN", "before_relaxation": {"source": "a measured one from the Crystallography Open Database", "space_group": "P2_1/c", "cell": {"a": 12.841, "b": 7.146, "c": 12.994, "beta": 106.18}, "sites": [["Na", "4e", 0.0392, 0.1695, 0.1173], ["Na", "4e", 0.4032, 0.1902, 0.1295], ["Ti", "4e", 0.2305, 0.7249, 0.1158], ["Ti", "4e", 0.2812, 0.7034, 0.3751], ["Se", "4e", 0.0436, 0.5918, 0.1049], ["Se", "4e", 0.0995, 0.6856, 0.7422], ["Se", "4e", 0.1771, 0.5139, 0.4989], ["Se", "4e", 0.2306, 0.0107, 0.4648], ["Se", "4e", 0.2515, 0.0855, 0.7543], ["Se", "4e", 0.3776, 0.6217, 0.7704], ["Se", "4e", 0.3963, 0.635, 0.0489], ["Se", "4e", 0.4097, 0.0781, 0.8995]]}}, "notes_on_the_results": {"notes": ["Its formula gives only the ratio of its atoms. Judged by their distances, some form Se2 groups.", "Through its 7 Se, Na1 shares edges with 3 Na and 4 Ti, and corners with 3 Na and 4 Ti. Through its 8 Se, Na2 shares a face with 1 Ti, edges with 2 Na and 4 Ti, and corners with 3 Na and 3 Ti. Through its 7 Se, Ti1 shares faces with 1 Na and 2 Ti, edges with 4 Na, and corners with 2 Na. Through its 7 Se, Ti2 shares faces with 2 Ti, edges with 4 Na, and corners with 5 Na.", "The relaxed crystal is itself among the listed phases, one from the Materials Project, and the Materials Project or the COD lists a sample in its space group.", "No lower state came from starting with parallel or opposed spins.", "The band gap is direct, at Γ."]}, "run_times": {"relaxation_and_ground_state": ["The learned potential PET-MAD, first guess at the structure, which DFT may not use (48 atoms): 14 s on 4 vCPUs (AMD EPYC).", "r²SCAN single point, 4 runs (48 atoms): from 6 s (9 k-points, light settings) to 80 s (36 k-points) on 16 vCPUs, summing to 3.0 min.", "r²SCAN relaxation (48 atoms, 12 k-points, 10 steps): 6 s on one H100 GPU.", "r²SCAN single point with band energies, 3 runs (48 atoms, 12 k-points): from 27 s (bands at 11 k-points) to 70 s (bands at 54 k-points) on 16 vCPUs (Intel Xeon), summing to 2.1 min.", "Together these used 83 vCPU-minutes and 6 s of an H100."]}}